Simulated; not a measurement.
{"formula": "Ni2Sb3", "space_group": "R-3c", "property": "Mössbauer parameters", "of": {"nucleus": "121Sb"}, "method": {"name": "r²SCAN", "program": "dft", "known_error": "In our tests its isomer shifts missed 16 measured ones by 0.5 mm/s on average, and its quadrupole couplings missed 83 measured ones of various elements, three of them Sb's, by 10% in the median."}, "notes": ["The parameters are for atoms at rest. Velocities are for the γ ray of 37.13 keV. The coupling is eQVzz, for the ground level's tabulated quadrupole moment Q of −543 mb (Stone, IAEA, INDC(NDS)-0833, 2021).", "The isomer shift is against InSb, from the density at the nucleus by a straight line that is fitted to the measured shifts of 16 sites. In our tests that line put InSb itself at +0.47 mm/s, and not at zero. How well it ranks similar crystals hasn't been tested.", "Spin–orbit coupling is left out, which can move the gradients at and beside Sb. In our tests it moved some heavy elements' by next to nothing, and Bi's in Bi₂Se₃ by over half."], "structure": {"cell": {"a": 6.672, "c": 15.333}, "sites": [["Ni", "12c", 0, 0, 0.1625], ["Sb", "18e", 0.3347, 0, 0.25]], "relaxed_in": "r²SCAN", "starting_structure": "a calculated one from the Open Quantum Materials Database"}, "values": {"sites": {"Sb": {"isomer_shift_mm_per_s": -0.71, "quadrupole_coupling_mm_per_s": -7.46, "Vzz_1e21_V_per_m2": 17.0, "asymmetry": 0.4, "Vzz_axis": "at 85° to its shortest bond (to Ni)"}}}, "ground_state": {"method": "r²SCAN", "program": "dft", "energy_above_hull_meV_per_atom": 39, "magnetic_order": "none"}, "notes_on_the_results": {"notes": ["By Löwdin's projections, Sb's valence shell holds 1.76 s and 3.38 p electrons, of which the p orbital along the axis of Vzz holds 1.04 electrons, and the two across it 1.17 each on average. These counts move charge from anions to cations, so they compare only between sites with like neighbours, and to about 0.03 electron. In our tests an imbalance of under 0.2 electron followed the gradient poorly. In a few test crystals an s electron was worth about −19 mm/s of shift, and a p electron +1."]}, "run_times": {"this_property": ["r²SCAN single point with electric field gradients, 2 runs (10 atoms): 9 s (10×10×10 k-mesh) and 19 s (13×13×13 k-mesh) on 16 vCPUs (AMD EPYC).", "r²SCAN single point (10 atoms, 8×8×8 k-mesh): 35 s on 4 vCPUs (AMD EPYC).", "Together these used 9.8 vCPU-minutes."]}}